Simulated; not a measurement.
{"formula": "BiCu3S3", "space_group": "P2_12_12_1", "property": "orbital make-up of the electronic states", "method": {"name": "r²SCAN, with Löwdin's projections of the states", "program": "our DFT code", "known_error": "In our tests on 61 crystals, our DFT code and VASP agreed within 0.05 eV on a centre and 1 point on a share nine times in ten, but another choice of orbitals often changes a share by 10 to 60% of itself, and typically moves a centre by 0.1 eV, or by 0.3 for an early metal's d and 0.7 for a metal's p."}, "notes": ["Our DFT code projects the states on free atoms' orbitals, made orthogonal by Löwdin's method, and our own script averages over energy, so counts and shares are approximate.", "A shell's centre is the mean energy of the middle 80% of its filled states, over all its element's atoms, and its marks are the means around their 10% and 90% points. Its count includes its share of the bonds, so a formally empty shell has one too.", "Energies are from the valence-band top, and states are counted down to −12 eV, or −17 for Bi 6s, Bi 6p and S 3p. A shell may have gaps between its marks, so its centre is a mean and needn't be a level. Weight in a distant band can pull a mark far out, and the centre too.", "The shares of the highest filled and the lowest empty state are means over any states that are degenerate with them. Those within 0.3 eV can differ, since a flatter band nearby can outweigh that state.", "The rest of the states lies in shells that aren't named, such as most elements' outer s, or in no orbital, as between the atoms. Most metals' empty p shells aren't projected on, so their neighbours' counts and shares take in part of that weight.", "These states are calculated without spin–orbit coupling, which would split Bi 6p.", "The remaining notes are on the crystal's structure and ground state.", "r²SCAN puts Cu's and Ag's filled d levels too high, so such a compound's gap is typically 0.6 to 1.1 eV too narrow, and can close.", "With spin–orbit coupling a gap in r²SCAN is usually too narrow, so it needn't be nearer the real one than the gap without."], "caution": "The crystal's structure or ground state is in some doubt; see the notes after the results.", "values": {"filled_shells": {"Bi 6s": {"electrons_per_atom": 1.9, "centre_eV": -11.08, "lower_mark_eV": -14.9, "upper_mark_eV": -5.2}, "Bi 6p": {"electrons_per_atom": 2.3, "centre_eV": null, "lower_mark_eV": null, "upper_mark_eV": -1.3}, "Cu 3d": {"electrons_per_atom": 9.7, "centre_eV": -2.17, "lower_mark_eV": -4.0, "upper_mark_eV": -1.0}, "S 3p": {"electrons_per_atom": 4.8, "centre_eV": -4.08, "lower_mark_eV": -6.1, "upper_mark_eV": -0.9}}, "shares_within_0.3_eV_of_the_valence_band_top_percent": {"Cu 3d": 52, "S 3p": 42, "Bi 6p": 2, "the rest": 4}, "shares_within_0.3_eV_of_the_conduction_band_bottom_percent": {"Bi 6p": 54, "S 3p": 17, "Cu 3d": 7, "the rest": 21}, "shares_of_the_highest_filled_state_percent": {"Cu 3d": 52, "S 3p": 43, "Bi 6p": 1, "the rest": 4}, "shares_of_the_lowest_empty_state_percent": {"Bi 6p": 58, "S 3p": 14, "Cu 3d": 7, "the rest": 21}}, "structure": {"cell": {"a": 6.659, "b": 7.73, "c": 10.46}, "sites": [["Bi", "4a", 0.1232, 0.1961, 0.263], ["Cu", "4a", 0.0256, 0.5599, 0.5417], ["Cu", "4a", 0.0645, 0.1734, 0.5962], ["Cu", "4a", 0.1282, 0.3637, 0.9145], ["S", "4a", 0.0932, 0.8088, 0.4271], ["S", "4a", 0.1019, 0.8271, 0.0585], ["S", "4a", 0.118, 0.5514, 0.7491]], "relaxed_in": "r²SCAN", "starting_structure": "a measured one from the Crystallography Open Database"}, "ground_state": {"method": "r²SCAN", "program": "our DFT code", "energy_above_hull_meV_per_atom": 12, "magnetic_order": "none"}, "notes_on_the_results": {"notes": ["Part of Bi 6p lies far down, among the s bands, which pull its lower mark down to −11.5 eV, and can pull its centre too, which comes out at −4.61 eV, so neither is given as a value.", "The remaining notes are on the crystal's structure and ground state.", "The ground state's band edges weren't searched for again with spin–orbit coupling, so its gap with that may be too wide."]}, "run_times": {"this_property": ["Our DFT code, r²SCAN single point with density of states (28 atoms, 60 k-points, 378-point k-mesh for the density of states): 2.0 min on 16 vCPUs (AMD EPYC)."]}}